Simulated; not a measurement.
{"formula": "AgBiZrS4", "space_group": "Imma", "property": "Seebeck coefficient against doping and temperature", "of": {"carriers": "holes"}, "method": {"name": "Boltzmann equation at a constant relaxation time, on r²SCAN's bands with spin–orbit coupling", "program": "The DFT code and BoltzTraP2 26.3.1", "known_error": "In our tests on 18 doped crystals with gaps under 1 eV in r²SCAN, it missed 76 measured coefficients by 24 μV/K in the median, and nine in ten by under 100."}, "notes": ["BoltzTraP2 interpolated the bands from 265 k-points that symmetry leaves distinct, and misses further points near the edges by about 1 meV.", "Each mass is that of one parabolic band with as many holes and the same conductivity or Seebeck coefficient. Those are of the holes alone, and count the undoped crystal's own among them.", "The values without an axis are for grains of all orientations side by side.", "While one sign of carrier conducts, the coefficient depends on how the relaxation time changes with energy, and not on its length. The second set of values has scattering in proportion to the density of states, which in doped crystals missed measurements by more, nearly always falling short, and sometimes had the wrong sign.", "The highest power factor is sought among the dopings of 10¹⁷ to 10²¹ per cm³ that give the coefficient the carriers' own sign, and leave the Fermi level within 0.5 eV of the gap.", "Doping only moves the Fermi level in the static crystal's bands, which is crude at 10²¹ per cm³. Phonon drag and polarons are left out, and whether the crystal can be so doped or so heated isn't calculated.", "The remaining notes are on the crystal's structure and ground state.", "r²SCAN puts Cu's and Ag's filled d levels too high, so such a compound's gap is typically 0.6 to 1.1 eV too narrow, and can close."], "caution": "Some of these results are doubtful; see the notes after them.", "structure": {"cell": {"a": 7.638, "b": 7.91, "c": 11.264}, "sites": [["Ag", "4e", 0, 0.25, 0.6313], ["Bi", "4a", 0, 0, 0], ["Zr", "4c", 0.25, 0.25, 0.25], ["S", "8h", 0, 0.0256, 0.2476], ["S", "8i", 0.2458, 0.25, 0.477]], "relaxed_in": "r²SCAN", "starting_structure": "a calculated one from the Alexandria database"}, "values": {"net_doping_per_cm3": [1e+18, 1e+19, 1e+20, 1e+21], "seebeck_coefficient_microvolt_per_K": {"300 K": [498, 307, 144, 35], "600 K": [608, 411, 223, 65], "900 K": [491, 460, 268, 91]}, "seebeck_coefficient_with_scattering_by_density_of_states_microvolt_per_K": {"300 K": [390, 207, 82, 14], "600 K": [519, 325, 150, 23], "900 K": [324, 384, 200, 39]}, "seebeck_coefficient_by_axis_microvolt_per_K": {"a": {"300 K": [499, 306, 141, 34], "600 K": [605, 408, 219, 62], "900 K": [361, 455, 265, 88]}, "b": {"300 K": [501, 310, 146, 36], "600 K": [611, 414, 225, 67], "900 K": [388, 462, 271, 94]}, "c": {"300 K": [497, 306, 144, 35], "600 K": [609, 412, 223, 66], "900 K": [630, 463, 269, 91]}}, "conductivity_over_relaxation_time_1e18_per_ohm_m_s": {"300 K": [0.051, 0.51, 5.0, 37], "600 K": [0.047, 0.47, 4.5, 34], "900 K": [0.051, 0.4, 3.9, 29]}, "conductivity_over_relaxation_time_by_axis_1e18_per_ohm_m_s": {"a": {"300 K": [0.041, 0.41, 3.9, 28], "600 K": [0.036, 0.36, 3.5, 25], "900 K": [0.043, 0.31, 2.9, 21]}, "b": {"300 K": [0.036, 0.35, 3.5, 27], "600 K": [0.033, 0.33, 3.2, 25], "900 K": [0.04, 0.29, 2.8, 21]}, "c": {"300 K": [0.078, 0.77, 7.5, 57], "600 K": [0.071, 0.7, 6.8, 51], "900 K": [0.07, 0.6, 5.8, 44]}}, "undoped_seebeck_coefficient_microvolt_per_K": {"600 K": 34, "900 K": 20}, "undoped_seebeck_coefficient_with_scattering_by_density_of_states_microvolt_per_K": {"600 K": -274, "900 K": -179}, "undoped_seebeck_coefficient_by_axis_microvolt_per_K": {"a": {"600 K": -247, "900 K": -228}, "b": {"600 K": -273, "900 K": -182}, "c": {"600 K": 727, "900 K": 595}}, "undoped_conductivity_over_relaxation_time_1e18_per_ohm_m_s": {"600 K": 0.00092, "900 K": 0.032}, "undoped_conductivity_over_relaxation_time_by_axis_1e18_per_ohm_m_s": {"a": {"600 K": 0.00099, "900 K": 0.036}, "b": {"600 K": 0.00096, "900 K": 0.033}, "c": {"600 K": 0.00083, "900 K": 0.027}}, "undoped_carriers_of_each_sign_per_cm3": {"600 K": 9900000000000000.0, "900 K": 4e+17}, "fermi_level_below_the_valence_band_top_eV": {"300 K": [-0.07, -0.01, 0.08, 0.27], "600 K": [-0.22, -0.1, 0.04, 0.25], "900 K": [-0.38, -0.21, -0.03, 0.23]}, "conductivity_mass_in_electron_masses": {"300 K": [0.55, 0.55, 0.57, 0.76], "600 K": [0.6, 0.61, 0.62, 0.84], "900 K": [0.71, 0.71, 0.73, 0.98]}, "seebeck_mass_in_electron_masses": {"300 K": [1.0, 1.1, 1.2, 1.2], "600 K": [1.2, 1.2, 1.3, 1.1], "900 K": [1.2, 1.2, 1.2, 1.1]}, "highest_power_factor_over_relaxation_time_1e10_W_per_m_K2_s": {"300 K": 11, "600 K": 26, "900 K": 35}, "doping_at_that_power_factor_per_cm3": {"300 K": 2e+20, "600 K": 3e+20, "900 K": 3e+20}, "seebeck_coefficient_at_that_power_factor_microvolt_per_K": {"300 K": 115, "600 K": 152, "900 K": 173}, "gap_of_these_bands_eV": 0.88}, "ground_state": {"method": "r²SCAN", "program": "dft", "energy_above_hull_meV_per_atom": 0, "magnetic_order": "none"}, "notes_on_the_results": {"notes": ["The undoped crystal's own electrons and holes change the coefficient by 10 μV/K or more up to 10¹⁸ per cm³ at 900 K, and the second set's often at heavier doping and lower temperature too. Those values hang on the gap, and on giving electrons and holes the same relaxation time. r²SCAN usually makes a gap too narrow. HSE06 gives these bands a gap of 1.32 eV.", "The bands have a gap of 0.88 eV, against a gap of 0.92 eV without spin–orbit coupling.", "Within 0.3 eV of their top, the valence bands have maxima at the zone-boundary point k = (0, 0, 1) (one valley) and at the zone-boundary point k = (0, 0, 1) (one valley, 0.07 eV lower). Here k is in the reciprocal axes of the conventional cell. Valleys with a barrier of under 15 meV between them count as one.", "The undoped values hang on the gap, and the coefficient above all on the assumption that electrons and holes have the same relaxation time. At 600 and 900 K the two sets disagree even in its sign, so the bands alone don't settle it. At 600 K they hold only for a perfect crystal, since a real one's defects can outnumber so few carriers. At 300 K the gap is too wide for the sums to give them."]}, "run_times": {"this_property": ["r²SCAN+SOC single point with band energies, 3 runs (14 atoms, 3×3×3 k-mesh): from 15 s (bands at 27 k-points) to 53 s (bands at 160 k-points) on 16 vCPUs (AMD EPYC), summing to 1.8 min.", "BoltzTraP2, band interpolation and Boltzmann transport (14 atoms, 10 bands, 265 irreducible k-points): 4 s on 4 vCPUs (AMD EPYC).", "BoltzTraP2, band interpolation and search for valleys (14 atoms, 10 bands, 265 irreducible k-points): 2 s on 4 vCPUs (AMD EPYC).", "Together these used 29 vCPU-minutes."]}}